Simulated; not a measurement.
{"formula": "Na4PaF10", "space_group": "P4/m", "property": "effective masses", "method": {"name": "r²SCAN without spin–orbit coupling or phonons, as the bare bands' conductivity masses, averaged over each edge's carriers at 300 K", "program": "The DFT code and BoltzTraP2 26.3.1"}, "notes": ["A carrier's mass is the harmonic mean over directions.", "The distance to the next band is the least at one k-point, among the states within 0.1 eV of the edge.", "The moments are held in their order, which a real crystal may have lost at 300 K. Another order, even of nearly the same energy, can halve or double a heavy mass.", "Values are capped at 50 mₑ. A heavier mass is only rough, and the interpolation's noise can make it far too light.", "In reality an actinide's 5f bands are much changed by spin–orbit coupling and by correlation, which are left out, so the figures for any edge that is made of them are only a rough guide.", "The remaining notes are on the crystal's structure and ground state.", "Few compounds of Pa have been made, so a missing competing phase is likelier than usual.", "Where the moments lie on non-metals, the gap in r²SCAN can be far narrower than a hybrid functional's.", "r²SCAN can choose the wrong magnetic order, or give one to a crystal that really has none."], "caution": "Some of these results are doubtful; see the notes after them.", "values": {"electron_mass_mₑ": "over 50", "electron_masses_by_direction_mₑ": {"in the ab plane": "over 50", "along c": "over 50"}, "electron_density_of_states_mass_mₑ": 29, "effective_density_of_conduction_states_at_300_K_per_cm3": 3.8e+21, "distance_to_the_next_conduction_band_of_its_spin_eV": 0.0, "hole_mass_mₑ": 7.3, "hole_masses_by_direction_mₑ": {"in the ab plane": 14, "along c": 3.8}, "hole_density_of_states_mass_mₑ": 8.6, "effective_density_of_valence_states_at_300_K_per_cm3": 6.4e+20, "distance_to_the_next_valence_band_of_its_spin_eV": 0.0}, "structure": {"cell": {"a": 8.678, "c": 5.325}, "sites": [["Na", "4j", 0.1992, 0.4012, 0], ["Na", "4k", 0.1124, 0.711, 0.5], ["Pa", "1a", 0, 0, 0], ["Pa", "1d", 0.5, 0.5, 0.5], ["F", "4i", 0, 0.5, 0.3122], ["F", "8l", 0.0885, 0.1888, 0.2362], ["F", "8l", 0.3171, 0.5994, 0.2614]], "relaxed_in": "r²SCAN", "starting_structure": "a calculated one from the Alexandria database"}, "ground_state": {"method": "r²SCAN", "program": "dft", "energy_above_hull_meV_per_atom": 20, "magnetic_order": "antiferromagnetic", "kind_of_order_is_decided_in_this_method": false}, "notes_on_the_results": {"notes": ["Electrons: 24000 mₑ in the ab plane and 90 along c, with a harmonic mean of 270. Their density-of-states mass, with all bands and valleys, is 28.6 mₑ. Two bands of one spin meet at the edge, to within 5 meV.", "The gap of these bands, 1.98 eV, is well under HSE06's, 3.89, so their edges may be other states than the real ones, or have other shapes.", "The magnetic cell is twice as large as the crystal's primitive cell. That folds the bands, so the next band can be the same one, brought from another wavevector.", "The remaining notes are on the crystal's structure and ground state.", "The crystal's relaxation began in space group I4/m with 15 atoms in the primitive cell, and didn't keep that symmetry.", "Against the structure on which the magnetic orders were first compared, the lowest one's relaxation strains the crystal by up to 1.4% and shifts atoms by up to 0.33 Å."], "on_the_method": {"known_error": "We have no test on magnets or on bands as narrow as its electrons' and holes', whose masses depend strongly on the functional, and whose real carriers often hop as small polarons."}}, "run_times": {"this_property": ["r²SCAN single point with band energies, 6 runs (60 atoms, 160 k-points, spin-polarised): from 2.1 min (bands at 16 k-points) to 8.7 min (bands at 160 k-points) on 16 vCPUs (Intel Xeon), summing to 33 min.", "BoltzTraP2, band interpolation and Boltzmann transport (60 atoms, 48 bands, 83 irreducible k-points): 5 s on 4 vCPUs (AMD EPYC).", "Together these used 8.9 vCPU-hours."]}}